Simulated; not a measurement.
{"formula": "GdErH2Br4", "space_group": "P-6m2", "property": "refractive index and optical absorption", "method": {"name": "r²SCAN+rVV10 by independent particles, moved to HSE06's gap, without excitons, local fields, phonons or spin–orbit coupling", "program": "our DFT code", "known_error": "We have no test on magnets or with 4f electrons held in the core, and in our tests on 54 other crystals with direct gaps over 1.2 eV, it missed the refractive index measured below the gap by 3% on average."}, "notes": ["Spin–orbit coupling, which is left out, may lower the onsets.", "The onsets rest on HSE06's gap, which is too narrow in such halides, and leave out excitons, which lower a real edge and so take back part of that error. In our tests on five, that gap lay from 1.5 eV under the measured edge of absorption to 0.3 above it.", "The remaining notes are on the crystal's structure and ground state.", "Er is calculated as trivalent, with its 4f electrons held in the core, so their moment and levels are left out. Its PAW file is pslibrary's, regenerated with an added f projector that was set by agreement with VASP.", "The gap in r²SCAN+rVV10 is usually too narrow, but the 4f levels that are left out, above all Pr's and Tb's, can really lie inside a wide gap, and make the real one narrower still.", "r²SCAN+rVV10 can choose the wrong magnetic order, or give one to a crystal that really has none."], "caution": "Some of these results are doubtful; see the notes after them.", "values": {"refractive_index_at_long_wavelengths": 2.03, "electronic_permittivity": 4.13, "refractive_index_at_589_nm": 2.08, "refractive_index_at_589_nm_by_polarisation": {"across c": 2.1, "along c": 2.03}, "birefringence_at_long_wavelengths": 0.062, "birefringence_at_589_nm": 0.072, "abbe_number": 32, "onset_of_direct_absorption_at_1_per_μm_eV": 4.98, "onset_above_band_gap_eV": 0.4, "onset_of_direct_absorption_at_10_per_μm_eV": 5.52, "direct_absorption_at_589_nm_per_μm": 0, "efficiency_of_an_ideal_solar_cell_0.5_μm_thick_by_direct_absorption_percent": 0.0}, "structure": {"cell": {"a": 3.811, "c": 13.971}, "sites": [["Gd", "1a", 0, 0, 0], ["Er", "1b", 0, 0, 0.5], ["H", "1c", "1/3", "2/3", 0], ["H", "1f", "2/3", "1/3", 0.5], ["Br", "2h", "1/3", "2/3", 0.3655], ["Br", "2i", "2/3", "1/3", 0.1386]], "relaxed_in": "r²SCAN+rVV10", "starting_structure": "a calculated one from the Open Quantum Materials Database"}, "ground_state": {"method": "r²SCAN+rVV10", "program": "our DFT code", "energy_above_hull_meV_per_atom": 3, "magnetic_order_without_the_4f_moments_of_Er": "antiferromagnetic"}, "notes_on_the_results": {"notes": ["Every transition is moved up by 1.28 eV, which makes the least direct gap 4.58 eV, as in HSE06. That is also its band gap.", "The transition across r²SCAN+rVV10's least direct gap is forbidden or nearly so: its Kane energy 2|p|²/m is under 0.01 eV. The first transition at that point whose mean Kane energy is 1 eV or more lies 0.92 eV higher.", "Direct absorption that is under 1 per μm, but can still matter in a thick piece, begins at the least direct gap of 4.58 eV.", "Some polarisation reaches 1 per μm at 4.73 eV, but from 4.79 to 4.94 eV none does, and only at 5.03 eV do they all. By axis, it is first reached at 4.96 eV across c and 4.73 eV along c. In between, the strongest absorption falls back to 0.60 per μm, at 4.87 eV.", "Up to 12 eV, the mean ε₂, smoothed by 0.1 eV, has peaks of 3.6 at 5.9 eV and 7.8 at 8.0 eV.", "In a magnet one shift for all transitions is crude, and those within an ion's own shell, which colour many such crystals, are missing. Local fields would lower the index and the absorption most for light polarised perpendicular to its layers. In our tests on four layered semiconductors, that index less the one within the layers was 0.2 to 0.6 too high, so a large birefringence may be half the real one, and a small one many times too small or of the wrong sign. The 4f electrons of Er are held in the core, so every transition from or to them is missing, and the real crystal can absorb light below these onsets. r²SCAN+rVV10 misplaces the f levels of Gd, so the transitions from or to them are unreliable.", "A weaker band lies below the main absorption, and the onset at 1 per μm may be either's."]}, "run_times": {"this_property": ["Our DFT code, HSE06 single point with band energies (32 atoms, 9 k-points, bands at 6 k-points, spin-polarised): 23 min on 16 vCPUs (Intel Xeon).", "Our DFT code, r²SCAN+rVV10 single point with independent-particle optics (32 atoms, 144 k-points, 318 bands, k·p interpolation between the k-points, spin-polarised): 14 min on 16 vCPUs (Intel Xeon).", "Our DFT code, r²SCAN+rVV10 single point with independent-particle optics (32 atoms, 144 k-points, 1 k-point for the optics, 128 empty bands, spin-polarised): 5.3 min on 16 vCPUs (Intel Xeon).", "Together these used 11 vCPU-hours."]}}